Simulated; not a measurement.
{"formula": "Cs2CuNiCl6", "space_group": "I4/mmm", "property": "relaxed structure and formation energy", "method": {"name": "r²SCAN+U+rVV10 (U = 3 eV on Cu and 2.4 eV on Ni)", "program": "dft", "known_error": "On oxides, oxysalts and halides of mono- and divalent Cu in our tests, each left out of the fit of its elements' energies, it missed measured formation enthalpies by 0.02 eV per atom on average. Its competing phases and elements may have used any of our builds. Put on one zero, their energies agreed within 0.13 meV per atom in nine of ten, but about one magnetic run in fifty ended in another state."}, "notes": ["A learned potential took the relaxation's first steps, and DFT finished it. No distortion of lower symmetry was looked for, except any that an order of spins or orbitals brings, so the crystal may be unstable against one.", "The hull is built from a list of measured and predicted phases of these elements, in the same method. Most of those were relaxed by a learned potential and then loosely by DFT, which in a few left the potential's cell as it was.", "The energies of the metals with a U, and of O₂, F₂ and Cl₂, each have a shift that is fitted to measured formation enthalpies.", "A label such as Cl1 counts that element's sites, in the structure's order.", "The formation energy is relative to bcc Cs, Cu's fitted energy, Ni's fitted energy and Cl₂'s fitted energy.", "Our list of phases has no other structure of this formula, so none was compared.", "Its gap is called direct or indirect in the zone of the magnetic cell, which is twice as large as the crystal's primitive cell and folds its bands.", "In our tests on five chlorides and bromides, the gap in r²SCAN with a U was up to 1.5 eV too narrow.", "r²SCAN+U+rVV10 can choose the wrong magnetic order, or give one to a crystal that really has none.", "Where Cu is beyond divalent, the gap and the moments can be false: r²SCAN with a U gave both to LaCuO₃, whose films are paramagnetic metals (Wang et al., arXiv:2504.07369, 2025)."], "caution": "Some of these results are doubtful; see the notes after them.", "structure": {"cell": {"a": 6.865, "c": 10.484}, "sites": [["Cs", "4d", 0, 0.5, 0.25], ["Cu", "2a", 0, 0, 0], ["Ni", "2b", 0, 0, 0.5], ["Cl", "4e", 0, 0, 0.2822], ["Cl", "8h", 0.2384, 0.2384, 0]], "relaxed_in": "r²SCAN+U+rVV10 (U = 3 eV on Cu and 2.4 eV on Ni)", "before_relaxation": {"source": "a calculated one from the Alexandria database", "space_group": "I4/mmm", "cell": {"a": 7.264, "c": 10.172}, "sites": [["Cs", "4d", 0, 0.5, 0.25], ["Cu", "2a", 0, 0, 0], ["Ni", "2b", 0, 0, 0.5], ["Cl", "4e", 0, 0, 0.2144], ["Cl", "8h", 0.2811, 0.2811, 0]]}}, "values": {"formation_energy_eV_per_atom": -1.469, "energy_above_hull_meV_per_atom": 50, "band_gap_eV": 1.23, "gap_is_direct": false, "least_direct_gap_eV": 1.25, "density_g_per_cm3": 4.04, "volume_Å3_per_atom": 24.7, "magnetic_order": "antiferromagnetic", "kind_of_order_is_decided_in_this_method": false, "net_moment_μB_per_formula_unit": 0.0, "dimensions_of_bonding": 3, "is_polar": false, "nearest_neighbours_Å": {"Ni–Cl": 2.28, "Cu–Cl": 2.31, "Cs–Cl": 3.45}, "neighbours": {"Cs": "12 Cl (4 at 3.45 and 8 at 3.57 Å) [CsCl₁₂ cuboctahedron]", "Cu": "6 Cl (4 at 2.31 and 2 at 2.96 Å) [CuCl₆ octahedron, uneven bonds]", "Ni": "6 Cl (2 at 2.28 and 4 at 2.54 Å) [NiCl₆ octahedron, uneven bonds]", "Cl1": "1 Ni at 2.28 Å, 1 Cu at 2.96 Å (Ni–Cl–Cu 180°) and 4 Cs at 3.45 Å", "Cl2": "1 Cu at 2.31 Å, 1 Ni at 2.54 Å (Cu–Cl–Ni 180°) and 4 Cs at 3.57 Å"}, "lowest_mixture_of_other_formulas": [{"formula": "CsCuCl3", "space_group": "P6_122", "share_of_atoms": 0.5, "formation_energy_eV_per_atom": -1.427, "structure_is_from": "the Materials Project"}, {"formula": "CsNiCl3", "space_group": "P6_3/mmc", "share_of_atoms": 0.5, "formation_energy_eV_per_atom": -1.611, "structure_is_from": "the Materials Project"}], "energy_above_that_mixture_meV_per_atom": 50}, "notes_on_the_results": {"notes": ["The lowest orders lie so close that the rougher and the final runs rank them differently, so the kind of order isn't decided.", "The crystal's relaxation moved far from the starting structure.", "Through its 6 Cl, Cu shares corners with 6 Ni. Through its 6 Cl, Ni shares corners with 6 Cu. That count leaves out Cs.", "Against the structure on which the magnetic orders were first compared, the lowest one's relaxation strains the crystal by up to 4.9% and shifts atoms by up to 0.23 Å.", "Occupations of the d shells' natural orbitals, out of 1 for each spin, with U = 3 eV on Cu and 2.4 eV on Ni: Cu, majority 1.00 × 3, 0.99 × 2 and minority 1.00 × 3, 0.99, 0.51; Ni, majority 1.00 × 3, 0.99, 0.98 and minority 1.00 × 3, 0.22, 0.12.", "The electrons with a U may settle in several states, and this is the lowest that a search found in this cell. The orbitals with a U have less symmetry than the starting structure, and the atoms were free to follow."]}, "run_times": {"relaxation_and_ground_state": ["The learned potential PET-OMat, first guess at the structure, which DFT may not use (10 atoms): 9 s on 4 vCPUs (AMD EPYC).", "r²SCAN+U+rVV10 single point (10 atoms, 75 k-points, spin-polarised): 94 s on 4 vCPUs (Intel Xeon).", "r²SCAN+U+rVV10 search for the lowest filling of the orbitals, 3 runs (spin-polarised, light settings): from 46 s (10 atoms, 2×2×2 k-mesh) to 60 s (10 atoms, 16 k-points) on 4 vCPUs, summing to 2.5 min.", "r²SCAN+U+rVV10 single point, 28 runs: from 9 s (10 atoms, 3×3×3 k-mesh, light settings) to 45 s (10 atoms, 4×4×4 k-mesh, spin-polarised) on 4 vCPUs, summing to 11 min.", "r²SCAN+U+rVV10 single point, 13 runs (spin-polarised): from 8 s (20 atoms, 48 k-points, light settings) to 61 s (40 atoms, 16 k-points, light settings) on 16 vCPUs, summing to 5.0 min.", "r²SCAN+U+rVV10 relaxation, 9 runs (spin-polarised): from 11 s (10 atoms, 5×5×5 k-mesh, 7 steps) to 96 s (20 atoms, 96 k-points, 2 steps) on 16 vCPUs (Intel Xeon), summing to 6.3 min.", "r²SCAN+U+rVV10 single point with band energies, 2 runs (20 atoms, 192 k-points, spin-polarised): 42 s (bands at 21 k-points) and 62 s (bands at 43 k-points) on 16 vCPUs (Intel Xeon).", "Together these used 4.5 vCPU-hours."]}}